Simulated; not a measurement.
{"formula": "La2AlSn2", "space_group": "Immm", "property": "Mössbauer parameters", "of": {"nucleus": "119Sn"}, "method": {"name": "r²SCAN", "program": "dft", "known_error": "In our tests its isomer shifts missed 27 measured ones by 0.12 mm/s on average, and its splittings were typically a quarter off, and too large for tin(II)."}, "notes": ["The parameters are for atoms at rest. Velocities are for the γ ray of 23.87 keV. The splitting has the sign of eQVzz, for the excited level's tabulated quadrupole moment Q of −132 mb (Stone, IAEA, INDC(NDS)-0833, 2021).", "The hyperfine field rests on the calculated magnetic order, leaves out its orbital and dipolar parts, and isn't given as a value. At Sb in Pd₂MnSb it was 15% too large (Phys. Rev. C 13, OSTI 7362589).", "The isomer shift is against CaSnO₃ or SnO₂, from the density at the nucleus by a straight line that is fitted to the measured shifts of 27 sites. How well it ranks similar crystals hasn't been tested.", "Spin–orbit coupling is left out, which can move the gradients at and beside Sn. In our tests it moved some heavy elements' by next to nothing, and Bi's in Bi₂Se₃ by over half.", "The gradients are those of the magnetic state, whose order, uneven filling of the orbitals or slight distortion can give a site a gradient or an asymmetry that the structure's symmetry forbids.", "Where the asymmetry is near 1, the signs and Vzz's axis say little."], "caution": "The crystal's structure or ground state is in some doubt; see the notes after the results.", "values": {"sites": {"Sn": {"isomer_shift_mm_per_s": 1.98, "quadrupole_splitting_mm_per_s": 1.87, "Vzz_1e21_V_per_m2": -19.9, "asymmetry": 0.93, "Vzz_axis": "along c", "contact_hyperfine_field_T": null}}}, "structure": {"cell": {"a": 4.492, "b": 6.621, "c": 9.706}, "sites": [["La", "4i", 0, 0, 0.2901], ["Al", "2b", 0, 0.5, 0.5], ["Sn", "4g", 0, 0.2698, 0]], "relaxed_in": "r²SCAN", "starting_structure": "a guess, made by putting other elements into a structure that a learned potential had relaxed, and scaling its cell"}, "ground_state": {"method": "r²SCAN", "program": "dft", "energy_above_hull_meV_per_atom": 69, "magnetic_order": "ferromagnetic"}, "notes_on_the_results": {"notes": ["At Sn the calculation gives a contact hyperfine field of −5.7 T, counted as positive along the crystal's net spin moment.", "By Löwdin's projections, Sn's valence shell holds 1.33 s and 2.90 p electrons, of which the p orbital along the axis of Vzz holds 1.14 electrons, and the two across it 0.88 each on average. These counts move charge from anions to cations, so they compare only between sites with like neighbours, and to about 0.03 electron. In our tests such counts followed large changes of a gradient, but not always those of about 10%. In a few test crystals an s electron was worth about +3.6 mm/s of shift, and a p electron −0.4.", "The remaining notes are on the crystal's structure and ground state.", "DFT often gives a metal weak moments that the real one lacks, so this one's may not be real."]}, "run_times": {"this_property": ["r²SCAN single point with electric field gradients, 2 runs (5 atoms, spin-polarised): 29 s (1,536 k-points) and 56 s (3,000 k-points) on 16 vCPUs (AMD EPYC).", "r²SCAN single point (5 atoms, 648 k-points, spin-polarised): 50 s on 4 vCPUs (AMD EPYC).", "Together these used 26 vCPU-minutes."]}}